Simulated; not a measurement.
{"film": "amorphous In–Ga–Zn oxide (In:Ga:Zn = 3:2:1)", "defect": "an oxygen vacancy", "series": "Oxygen vacancies in amorphous In–Ga–Zn oxide (In:Ga:Zn = 3:2:1), from site to site", "method": "Plane-wave PAW DFT in our DFT code, at the one k-point (¼, ¼, ¼) and at the film's own fixed lattice. r²SCAN found the structures, with the middle of a smooth cutoff at 330 eV in the searches and then at 540 eV. HSE06, DD-PBE0 and HISS are single points at those structures, at 510 eV. DD-PBE0 has 1/ε∞ = 0.267 of exact exchange, by the film's calculated ε∞, and HISS is a double range-separated hybrid. An even number of electrons was relaxed without spin, and then tested for a lower magnetic state in r²SCAN, but in the hybrids only at saddles with a narrow gap. \"HSE06, relaxed\" is no single point, but has each structure converged again in HSE06. At each charge DFT relaxed starting structures about the site, and for a full shell that stayed there a learned potential proposed more. The lowest form at the site was taken, which needn't be the lowest in the cell. Where hops were searched, it then settled, step by step, into any lower minimum that it reaches with its electrons kept, either over less than 0.2 eV or, if that minimum is no hop away, by a way no higher than its lowest hop. Values are for the settled form unless they say otherwise. A vacancy lies at that O site of the perfect film which is left over when all O are matched to those by the least movement, so it can move while trapped electrons stay on some of the same metals. An ionised one often settles at another site, and its main level then includes that move. Annealing, which wasn't done, would let an ionised one find lower sites and the glass close up further about it, and so raise its levels. A formation energy has the Fermi level at the conduction edge, counts O from ½O₂ and H from ½H₂ at rest, and has Kumagai and Oba's correction for a charge's images. A level (q/q′) is the Fermi level at which those charges tie. Levels are counted from the same method's conduction edge in the perfect cell, with its atoms at rest, so a negative one is in the gap and a positive one in the band. That edge is at Γ, from a 2×2×2 mesh. Electrons that spread over more than a quarter of the atoms are the band's, and give no value. Atoms' shares and charges, lengths and harmonic wavenumbers are r²SCAN's. A free energy adds the ideal gas and three modes for each atom that comes or goes, and no other change in the film's vibrations or edges. To see whether the glass itself had relaxed, each full shell's form was undone, with any missing O put back in the best of up to 25 holes. A form one hop away wasn't, and may include such a gain. It's the end of one of the lowest few hops, and others may end lower. In, Ga and Zn count as bonded to O within 2.65, 2.35 and 2.5 Å, and to H within 2.45, 2.2 and 2.25. A bond to O is broken or made if it passes that by 0.15 Å on both sides. Coordinates are in Å from the O, the vacant site, the H or the middle of two H.", "film's_making": "The film is modelled by 8 cubic, periodic and stoichiometric cells of 174 atoms, with no surface and no hydrogen of their own. A learned potential cooled each from a melt, at 10 K/ps from 1,900 to 700 K, at no pressure. r²SCAN relaxed the cells to zero pressure, though a cube keeps a shear stress of about 1 GPa, and aged them: it put a vacancy (neutral, and +2) or a proton at each O, or a hydride beside each metal atom, relaxed, undid that and relaxed again, and kept any form that was over 0.04 eV lower with no O–O or metal–metal bond. A wider search can still find lower ones. A sputtered or ALD film isn't made so, and its structure may differ.", "known_errors": "At 34 sites r²SCAN's search was repeated with twice the effort and another seed. Of their 60 forms, 49 kept their energy within 0.05 eV. Seven came out lower, by up to 0.4 eV (about 30% of r²SCAN's gap), and four higher, by up to 0.75. Forms in five compositions were relaxed again in cells eight times as large, in r²SCAN at the lower cutoff and with no new search. Some bare vacancies then gave their electrons to the band, and fell by 0.4 to 1.5 eV (30% of r²SCAN's gap or more), so the small cell can hold forms that a film wouldn't. They were all three neutral ones whose filled level lay within 0.3 eV of the conduction edge, three of 13 from there to 0.7, and seven of nine at +1 within 0.6, but none of 13 deeper forms. With electrons kept at the defect, 39 levels moved by 0.05 eV (root mean square; 4% of that gap), and 81 formation energies by 0.06, but 20 others, in which more than five atoms move over 0.5 Å, by 0.18 (15%). At the same structures, 16 r²SCAN levels differed in VASP by 0.04 eV, and 40 formation energies by 0.07 (root mean squares; 3 and 5% of the gap). From each method's conduction edge, 29 levels lay on average 0.57 eV higher in r²SCAN than in the RPA with G₀W₀'s edge, and 0.40 higher in HSE06 (19 and 14% of G₀W₀'s gap). DD-PBE0's and HISS's differed from the RPA's by 2 and 5% of it (root mean squares), though their gaps are 17% wider. Where the ionised vacancy barely stays at its site, how far it settles depends on the search. ", "lab_check": "We found no measured thermodynamic level or formation energy of this defect in an amorphous film, so those and their trends with composition are unchecked. In crystalline ZnO, each method makes the vacancy deep, with no stable +1 charge, as is observed. Its filled level's depth there was 32% (1.0 eV) less than its absorption peak's energy in HSE06, which misses our bar of 0.8 eV, and 9 to 11% less in DD-PBE0 and HISS. With no bar set, 53 neutral vacancies' filled levels in amorphous InGaZnO₄ were compared with the mean optical depths of states in two sorts of transistor, which were put down to vacancies only by comparison with DFT. On average HSE06's were 17 and 31% too shallow, DD-PBE0's 36 and 13% too deep, and HISS's within 15%. HSE06's gap of amorphous InGaZnO₄ is 21% under measured ones, and DD-PBE0's and HISS's are 8 to 9% over.", "cell": {"atoms": "In36 Ga24 Zn12 O102", "side_Å": 13.07, "film's_density_g/cm³": 6.15}, "site": "cell 7, site 111 (In2Ga), an O that was chosen at random, apart from its cell's others", "that_O_in_the_perfect_film": {"its_metals_(and_how_many_O_each_has)": "Ga at 1.85 Å (5 O), In at 2.08 Å (6 O), In at 2.15 Å (6 O)", "Bader_charge_e": -1.28, "electron's_potential_energy_over_the_mean_at_O_eV": 0.72, "atoms_within_3.5_Å_xyz": "O 0.00 0.00 0.00; Ga 0.08 1.76 -0.55; In 0.18 -1.12 -1.73; In 0.14 0.26 2.12; O -0.32 0.98 -2.42; O 0.99 2.14 1.27; O 1.97 -2.13 -0.43; O 2.31 0.00 1.94; O -2.51 -1.64 0.54; O 0.22 -1.88 2.42; O -1.94 0.87 2.39; O -1.40 2.91 -0.05; O -1.81 -1.34 -2.41; O 1.25 2.91 -1.41"}, "cell's_gap_eV": {"r²SCAN": 1.29, "HSE06": 2.39, "DD-PBE0": 3.25, "HISS": 3.32, "HSE06, relaxed": 2.43}, "calculated_static_permittivity_in_the_correction": 14.0, "charges": [{"charge": "+2", "starting_structures": "28", "film's_change": {"furthest_move": "O by 1.66 Å", "move_over_0.5_Å": "9 O, 7 In, 1 Ga and 1 Zn", "bonds_broken": "9 In–O, 2 Ga–O and 1 Zn–O", "bonds_made": "10 In–O, 2 Ga–O and 2 Zn–O"}, "atoms_within_3.5_Å_xyz": "In 0.10 0.42 2.21; O 0.82 2.15 0.90; Ga 0.06 2.35 -0.82; O -0.34 1.26 -2.27; O 2.15 0.05 1.64; O 0.19 -1.71 2.39; O -2.50 -1.46 0.60; O 2.12 -2.23 -0.49; O -1.87 -1.20 -2.31; O -1.96 0.96 2.35; O -1.53 3.13 -0.18", "formation_energy_eV": {"r²SCAN": 2.28, "HSE06": 2.46, "DD-PBE0": 3.2, "HISS": 3.47, "HSE06, relaxed": 2.48}, "of_which_the_images'_correction_in_r²SCAN_eV": 0.31}, {"charge": "+1", "starting_structures": "3, of which 3 gave electrons to the conduction band", "no_form": "r²SCAN found none here, and the hybrids weren't tried."}, {"charge": "0", "starting_structures": "28, of which 23 gave electrons to the conduction band", "trapped_electrons": {"of_the_highest_filled_level": "In with 4 O has 19% (and gains 0.57 e), In with 4 O has 14% (and gains 0.49 e)", "closest_of_those_metals": "In–In at 3.12 Å, against 4.10 in the perfect film"}, "film's_change": {"furthest_move": "In by 0.71 Å", "move_over_0.5_Å": "1 In", "bonds_broken": "2 In–O", "bonds_made": "1 In–O"}, "atoms_within_3.5_Å_xyz": "In -0.02 0.05 1.46; In 0.22 -0.91 -1.49; Ga 0.06 2.06 -0.64; O 0.89 2.12 1.09; O -0.35 1.13 -2.28; O 2.17 -0.04 1.62; O -2.40 -1.57 0.56; O 2.00 -2.19 -0.41; O 0.20 -1.89 2.37; O -1.86 0.83 2.30; O -1.71 -1.27 -2.29; O -1.47 3.02 -0.09", "trapped_electrons'_Kohn–Sham_level_eV": {"r²SCAN": -0.53, "HSE06": -1.06, "DD-PBE0": -1.82, "HISS": -1.54}, "formation_energy_eV": {"r²SCAN": 3.89, "HSE06": 3.63, "DD-PBE0": 3.68, "HISS": 4.05}}], "level_(+2/0)_from_the_conduction_edge_eV": {"r²SCAN": 0.81, "HSE06": 0.59, "DD-PBE0": 0.24, "HISS": 0.29}, "stable_charge_at_the_conduction_edge,_before_any_hop": {"r²SCAN": "+2", "HSE06": "+2", "DD-PBE0": "+2", "HISS": "+2"}, "those_methods_agree_on_it": true, "notes": ["At charge +2, it settled further once its search was pooled with another in this cell.", "At charge +2, the film doesn't go back once the defect is undone, but in r²SCAN stays 0.06 eV over where it began.", "At charge 0, relaxing in HSE06 led to another structure, with a move of 0.8 Å, so that has no value.", "At charge 0, r²SCAN's search found a way under 0.2 eV high on which it gives electrons to the conduction band."], "note_on_the_runs": "A run of rough relaxations has up to four, with the time of all and the steps of the longest.", "run_times": ["rough r²SCAN relaxations of a search, in our DFT code, 27 runs (173 to 174 atoms): 114 to 2,717 s each on 4 vCPUs (AMD EPYC, AMD EPYC 9755, Intel Xeon).", "relaxations with a learned potential, and not DFT, 2 runs (173 atoms): 6 to 7 s each on one shared H100.", "r²SCAN relaxation and single point, in our DFT code, 3 runs (173 to 174 atoms): 247 to 362 s each on 8 vCPUs (AMD EPYC, AMD EPYC 9755).", "single points in HSE06, DD-PBE0, HISS, with the search for lower states, in our DFT code, 2 runs (173 atoms): 43 to 45 s each on one H100.", "HSE06 relaxation and single point, in our DFT code, 2 runs (173 atoms): 32 to 72 s each on one H100.", "the molecule O₂ in each method, in our DFT code (2 atoms): 291 s on 8 vCPUs (AMD EPYC).", "r²SCAN force constants by finite differences, in our DFT code (174 atoms): 577 s on 8 vCPUs (Intel Xeon).", "rough r²SCAN relaxations of a search, in our DFT code (174 atoms): 15 s on one H200.", "r²SCAN relaxation and single point, in our DFT code (174 atoms): 17 s on one H200.", "single points in HSE06, DD-PBE0, HISS, with the search for lower states, in our DFT code (174 atoms): 40 s on one H200.", "HSE06 relaxation and single point, in our DFT code (174 atoms): 29 s on one H200.", "single points in r²SCAN, HSE06, DD-PBE0, HISS, with the search for lower states, in our DFT code (174 atoms): 172 s on one H200.", "single points in HSE06, with the search for lower states, in our DFT code (174 atoms): 41 s on one H200."]}